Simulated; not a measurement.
{"formula": "KYbS2", "space_group": "R-3m", "property": "surface energy and work function", "of": {"face": "(1 0 -1 1)", "termination": "half a plane of K, with S at 0.80 Å beneath it as cut"}, "method": {"name": "r²SCAN on a slab", "program": "dft", "known_error": "In our r²SCAN tests on four faces of Fe and Ni, work functions were 0.25 to 1.0 eV too low, and Fe's mean surface energy matched measurement; other magnets' are untested."}, "notes": ["The slab was started in the crystal's magnetic order, and no other was tried at the face.", "Its f electrons can settle in other orbitals than the crystal's, which isn't checked directly. In our tests that moved a metal's surface energy by about 0.1 J/m², and made an oxide's far too high.", "The surface stress is rough: in our test on one face of a metal, it went from 0.8 to 1.9 N/m with the mesh and the thickness.", "The moments are sizes, for each element's outermost atoms, however deep those lie. Each is within a sphere whose radius is about 0.4 of its atom's shortest bond, so a change in that bond at the face changes the value by that alone.", "The cut leaves half of one plane on each side, and a face that ends in a whole plane can have very different values.", "The cut breaks 10.2 K–S (3.19 Å) and 6.8 Yb–S (2.73 Å) bonds per nm², for the two new faces together.", "The slab is bare and stoichiometric. A learned potential (PET-OMat) chose its cut and starting positions, from which r²SCAN relaxed it. A reconstruction may have been missed, and no other thickness was tried.", "The values leave out spin–orbit coupling.", "The remaining notes are on the crystal's structure and ground state.", "r²SCAN binds trivalent Yb too weakly, by about 0.6 eV for each Yb atom beyond its usual error, and divalent YbCl₂ by 0.4, in our tests against measurement. It also puts Yb's filled 4f levels too high, which narrows the gap of a compound of divalent Yb or closes it.", "r²SCAN can give a metal moments that are too large, or that the real one lacks, and can choose the wrong order."], "caution": "The crystal's structure or ground state is in some doubt; see the notes after the results.", "structure": {"cell": {"a": 4.018, "c": 21.696}, "sites": [["K", "3a", 0, 0, 0], ["Yb", "3b", 0, 0, 0.5], ["S", "6c", 0, 0, 0.2327]], "relaxed_in": "r²SCAN", "starting_structure": "a measured one from the Crystallography Open Database", "slab": {"atoms": 64, "thickness_A": 13.7, "surface_cell": {"a": 8.04, "b": 14.65, "gamma": 90.0}}}, "values": {"surface_energy_J_per_m2": 0.61, "work_function_eV": 4.3, "tensile_surface_stress_averaged_over_directions_N_per_m": 0.4, "outer_atoms_move_out_from_slab_middle_A": {"K": 0.11}, "moment_within_spheres_of_topmost_atoms_μB": {"Yb": 0.73}, "their_moment_within_spheres_in_the_crystal_μB": {"Yb": 0.77}}, "ground_state": {"method": "r²SCAN", "program": "dft", "energy_above_hull_meV_per_atom": 0, "magnetic_order": "antiferromagnetic"}, "notes_on_the_results": {"notes": ["The remaining notes are on the crystal's structure and ground state.", "With an open 4f shell on Yb, the crystal may really have a gap: in our tests r²SCAN left none in NaYbS₂, to which HSE06 gave 2.2 eV."]}, "run_times": {"this_property": ["The learned potential PET-OMat, first guess at the structure, which DFT may not use (16 atoms): 5 s on 4 vCPUs (AMD EPYC).", "The learned potential PET-OMat, screening and relaxations of candidate slabs, 4 runs: from 44 s (at most 96 atoms, 1 face) to 3.3 min (at most 124 atoms, 1 face) on 16 vCPUs, summing to 7.9 min.", "r²SCAN relaxation in a fixed cell, 3 runs (spin-polarised, cell with vacuum): from 1.7 min (32 atoms, 25 k-points, 4 steps) to 6.5 min (64 atoms, 15 k-points, 4 steps) on 16 vCPUs (Intel Xeon), summing to 12 min.", "r²SCAN single point, 6 runs (spin-polarised): from 42 s (16 atoms, 504 k-points) to 9.9 min (64 atoms, 28 k-points, cell with vacuum) on 16 vCPUs, summing to 24 min.", "Together these used 12 vCPU-hours.", "These runs were for 3 cuts of its faces together."]}}